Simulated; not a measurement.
{"formula": "Hg0.633Pd0.367Se", "space_group": "F-43m", "property": "random alloy", "of": {"alloy": "Hg1-xPdxSe", "x": 0.367}, "method": {"name": "r²SCAN+rVV10 on a special quasirandom cell of 60 atoms, at 0 K and without the entropy of mixing", "program": "The DFT code, and icet 4.0 for the arrangement", "known_error": "We have no test on such alloys, and in our tests on eight alloys of two metals, the mixing energy missed the measured or fitted one by 17 meV per atom on average, and by 48 in Cu–Au."}, "notes": ["The distances are means over each shared site's 4 nearest atoms in the structure that is given, and leave out any bond that the cell has formed since."], "caution": "Some of these results are doubtful; see the notes after them.", "structure": {"cell": {"a": 5.839}, "sites": [[{"Hg": 0.633, "Pd": 0.367}, "4a", 0, 0, 0], ["Se", "4c", 0.25, 0.25, 0.25]], "relaxed_in": "r²SCAN+rVV10", "starting_structure": "one between the relaxed HgSe and PdSe, both begun in the structure of HgSe, which is a measured one from the Crystallography Open Database"}, "values": {"mixing_energy_meV_per_atom": 29.6, "interaction_parameter_eV_per_shared_site": 0.255, "formation_energy_eV_per_atom": -0.144, "density_g_per_cm3": 8.3, "volume_Å3_per_atom": 24.51, "volume_above_vegards_law_percent": -5.7, "mean_lengths_of_the_given_structures_bonds_Å": {"Hg–Se": 2.74, "Pd–Se": 2.49}}, "ground_state": {"method": "r²SCAN+rVV10", "program": "dft", "energy_above_hull_meV_per_atom": 178}, "notes_on_the_results": {"notes": ["The cell didn't keep the structure that is given, since its atoms moved up to 1.7 Å from their sites and it was strained by 10%, so its values are those of a distorted form.", "By a learned potential, PdSe would distort in this structure and gain 105 meV per atom. Its energy and volume leave that out, while the alloy's cell was free to distort, so the mixing energy may be too low, and the departure from Vegard's law may be the distortion's.", "Among measured and predicted phases the hull is of HgPd2Se3 (P-3m1) and HgSe (P3_221), and lies 148 meV per atom below the end members in this structure, from which the mixing energy is taken.", "The mixing energy takes the end members on the cell's own k-points, and would be 29.4 meV per atom with them on their usual meshes. In our tests on small cells of metals, the k-points left errors of up to 4 meV per atom in the mixing energy.", "Neither end member was found to have moments, and the cell was calculated without spin. Another cell, which was started with parallel spins on Pd, gave a mixing energy of 29.6 meV per atom, at x = 0.367.", "The structure is the supercell's average, in HgSe's symmetry, and the atoms lie up to 1.74 Å from its sites. A learned potential took the relaxation's first steps, and DFT finished it.", "The formation energy is relative to solid Hg, fcc Pd (ferromagnetic in r²SCAN+rVV10, unlike the real metal; the moments lower that metal by about 10 meV per Pd atom) and trigonal Se.", "The HgSe on the hull lies 24 meV per atom below its usual form, which is in space group F-43m (COD 9000047)."]}, "run_times": {"this_property": ["The learned potential PET-MAD, first guess at the structure, which DFT may not use, 2 runs (2 atoms): 10 to 15 s each on 4 vCPUs.", "r²SCAN+rVV10 single point, 4 runs (2 atoms): from 5 s (6×6×6 k-mesh, spin-polarised) to 7 s (1,024 k-points, spin-polarised, light settings) on 4 vCPUs (AMD EPYC), summing to 22 s.", "r²SCAN+rVV10 relaxation, 2 runs (2 atoms): 11 s (12×12×12 k-mesh, 5 steps) and 12 s (15×15×15 k-mesh, 3 steps) on 4 vCPUs (AMD EPYC).", "r²SCAN+rVV10 single point with band energies, 3 runs (2 atoms, 9×9×9 k-mesh): from 5 s (bands at 2 k-points) to 9 s (bands at 413 k-points) on 4 vCPUs (AMD EPYC), summing to 21 s.", "r²SCAN+rVV10 single point with density of states (2 atoms, 13×13×13 k-mesh): 7 s on 4 vCPUs (AMD EPYC).", "r²SCAN+rVV10+SOC single point with density of states (2 atoms, 13×13×13 k-mesh): 27 s on 4 vCPUs (AMD EPYC).", "r²SCAN+rVV10+SOC single point with band energies (2 atoms, 13×13×13 k-mesh, bands at 7 k-points): 14 s on 4 vCPUs (AMD EPYC).", "r²SCAN+rVV10 single point, 11 runs: from 5 s (2 atoms, 11×11×11 k-mesh, light settings) to 29 s (2 atoms, 2,400 k-points) on 4 vCPUs (AMD EPYC), summing to 2.0 min.", "r²SCAN+rVV10 single point, 2 runs (60 atoms, 80 k-points): 3.8 to 4.3 min each on 16 vCPUs (AMD EPYC).", "r²SCAN+rVV10 relaxation, 5 runs (2 atoms): from 7 s (9×9×9 k-mesh, 2 steps) to 13 s (17×17×17 k-mesh, 4 steps) on 4 vCPUs (AMD EPYC), summing to 51 s.", "r²SCAN+rVV10 relaxation, 3 runs (60 atoms, 36 k-points, 6 steps): from 5.0 min to 8.2 min (spin-polarised) on 16 vCPUs (AMD EPYC), summing to 21 min.", "r²SCAN+rVV10 single point with band energies (2 atoms, 1,024 k-points, bands at 177 k-points): 7 s on 4 vCPUs (AMD EPYC).", "The learned potential PET-OMat, relaxations of the shaken end members, with the choice of their supercell (60 atoms): 61 s on 4 vCPUs (Intel Xeon).", "icet and the learned potential PET-OMat, search for a special quasirandom structure, and its relaxation to start DFT from (60 atoms): 65 s on 4 vCPUs (AMD EPYC).", "r²SCAN+rVV10 relaxation, unconverged, 9 runs (60 atoms, 36 k-points): from 6.2 min (7 steps) to 18 min (spin-polarised, 6 steps) on 16 vCPUs (AMD EPYC), summing to 1.8 h.", "Together these used 38 vCPU-hours.", "Of these, the runs added for a random alloy's supercell (methods run: a learned potential, r²SCAN+rVV10) used 38 vCPU-hours.", "A calculation may also rest on runs that weren't added for it.", "Its runs, timed or not, include those on its pure end members."]}}